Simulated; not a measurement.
{"formula": "Hg2PCl2", "space_group": "C2/m", "property": "orbital make-up of the electronic states", "method": {"name": "r²SCAN+rVV10, with Löwdin's projections of the states", "program": "our DFT code", "known_error": "In our tests on 61 crystals, our DFT code and VASP agreed within 0.05 eV on a centre and 1 point on a share nine times in ten, but another choice of orbitals often changes a share by 10 to 60% of itself, and typically moves a centre by 0.1 eV, or by 0.3 for an early metal's d and 0.7 for a metal's p."}, "notes": ["Our DFT code projects the states on free atoms' orbitals, made orthogonal by Löwdin's method, and our own script averages over energy, so counts and shares are approximate.", "A shell's centre is the mean energy of the middle 80% of its filled states, over all its element's atoms, and its marks are the means around their 10% and 90% points. Its count includes its share of the bonds, so a formally empty shell has one too.", "Energies are from the valence-band top, and states are counted down to −17 eV. A shell may have gaps between its marks, so its centre is a mean and needn't be a level. Weight in a distant band can pull a mark far out, and the centre too.", "The shares of the highest filled and the lowest empty state are means over any states that are degenerate with them. Those within 0.3 eV can differ, since a flatter band nearby can outweigh that state.", "These states are calculated without spin–orbit coupling, which would split Hg 5d.", "The remaining notes are on the crystal's structure and ground state.", "The gap in r²SCAN+rVV10 is typically 20 to 30% too narrow, by our tests."], "caution": "Some of these results are doubtful; see the notes after them.", "values": {"filled_shells": {"Hg 5d": {"electrons_per_atom": 9.9, "centre_eV": -6.08, "lower_mark_eV": -7.0, "upper_mark_eV": -4.9}, "P 3p": {"electrons_per_atom": 3.8, "centre_eV": null, "lower_mark_eV": null, "upper_mark_eV": -0.8}, "Cl 3p": {"electrons_per_atom": 5.7, "centre_eV": -1.93, "lower_mark_eV": -4.6, "upper_mark_eV": -0.7}}, "shares_within_0.3_eV_of_the_valence_band_top_percent": {"Cl 3p": 60, "P 3p": 23, "Hg 5d": 9, "the rest": 8}, "shares_within_0.3_eV_of_the_conduction_band_bottom_percent": {"P 3p": 19, "Cl 3p": 7, "Hg 5d": 4, "the rest": 71}, "shares_of_the_highest_filled_state_percent": {"Cl 3p": 57, "P 3p": 25, "Hg 5d": 11, "the rest": 7}, "shares_of_the_lowest_empty_state_percent": {"P 3p": 18, "Cl 3p": 5, "Hg 5d": 4, "the rest": 73}}, "structure": {"cell": {"a": 8.66, "b": 7.97, "c": 7.685, "beta": 117.33}, "sites": [["Hg", "4e", 0.25, 0.25, 0], ["Hg", "4i", 0.2164, 0, 0.4281], ["P", "4i", 0.141, 0, 0.0858], ["Cl", "4h", 0, 0.2243, 0.5], ["Cl", "4i", 0.3946, 0, 0.7807]], "relaxed_in": "r²SCAN+rVV10", "starting_structure": "a calculated one from the Materials Project"}, "ground_state": {"method": "r²SCAN+rVV10", "program": "our DFT code", "energy_above_hull_meV_per_atom": 0, "magnetic_order": "none"}, "notes_on_the_results": {"notes": ["Part of P 3p lies far down, among the s bands, which pull its lower mark down to −7.8 eV, and can pull its centre too, which comes out at −3.51 eV, so neither is given as a value.", "The rest of the states lies in shells that aren't named, such as most elements' outer s, or in no orbital, as between the atoms. At the conduction-band bottom it is so large that the named shells are a poor description. Most metals' empty p shells aren't projected on, so their neighbours' counts and shares take in part of that weight."]}, "run_times": {"this_property": ["Our DFT code, r²SCAN+rVV10 single point with density of states (10 atoms, 100 k-points, 800-point k-mesh for the density of states): 30 s on 16 vCPUs (AMD EPYC)."]}}